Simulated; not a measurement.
{"material": "amorphous SiO₂/largely crystalline HfO₂ with an oxide layer of Tm, at 3.6×10¹⁴ cations/cm²", "family": "thinner and thicker dipole layers between amorphous silica and largely crystalline hafnia", "design": {"dopant": "Tm", "codopant": null, "share": 50, "cations": 4}, "added_cations_1e14_per_cm2": {"Tm": 3.63}, "method": "Learned potentials made this structure. NEP89 quenched the two films, and PET-MAD relaxed them, and then, with every mass set to 25 u, melted the middle of the stack at 5000 K, held it at 3200 K for 4.5 ps, cooled it to 1400 K in 9 ps and then to 100 K, and relaxed it. r²SCAN in our DFT code at 500 eV (PAW, Γ point, dipole correction) then relaxed it for up to 12 steps, towards 0.12 eV/Å. Atoms tagged 0 stayed where the potentials put them, and those tagged 2 moved as one body. The undoped stacks' and crystalline oxides' values were calculated beforehand in our DFT code, with the same PAW files. A threshold shift is the vacuum step of a blank, which is the same stack with a layer of HfO₂, less this stack's. The learned potential is poor for open 4f shells, so it melted Lu in place of Tm, and only the DFT relaxation tells the two apart. There Tm is trivalent, with its 4f electrons held in the core, so their levels are left out of the gap. The blank's layer has as many cations as this one. What HSE06 adds to the blank is taken from a blank with eight. No cell was tested for whether bonds still join the silica to the hafnia.", "check_against_measurements": "At this dose the method failed its check. With La, Al and Y, mean shifts from the blank were 0.165 V off, where predicting no shift gives 0.166, though the three came out in the measured order. From the stack with no layer, which wasn't the check's zero, they were 0.05 V off. The measured values were interpolated or scaled from other doses, and the other elements and quantities are unchecked at this one. No measured shift was compared for Tm.", "limits": "There is no silicon channel, gate metal or fixed charge, and the layer was put at the interface by hand. The potentials have no explicit long-range electrostatics. PET-MAD's energies favour large dipoles more than r²SCAN's do, so it probably exaggerates differences between layers. The slab's free faces can set its gap. The melt's height is fixed by an assumed volume for each oxide, which the added thickness mostly repeats.", "note": "This is one small glass. Its step scatters from glass to glass by 0.6 to 1.2 V, depending on the layer, so only the mean of many is a prediction. A state's shares are as our DFT code divides it among the atoms, and another division would give other shares.", "caution": "Some of these results are doubtful; see the notes after them.", "zero_of_the_shifts": "The blank only adds HfO₂ to HfO₂, which should shift nothing, yet its vacuum step lies 0.21 ± 0.05 V from that of the stack with no layer, for an unknown cause. So the zero of these shifts is unsure by about that much, and those from the blank were mostly more negative than the measured ones. This layer's mean shift is negative from the blank and positive from the stack with no layer, so the calculation doesn't show which way it moves a threshold.", "threshold_shift_of_all_cells_V": {"mean": -0.012, "standard_error": 0.068, "cells": 128, "mean_from_the_stack_with_no_layer": 0.201}, "r2SCAN": {"vacuum_step_hafnia_less_silica_eV": -2.082, "slab_gap_eV": 3.873, "highest_filled_state_shares": {"O": 0.95, "Si": 0.03, "Hf": 0.0, "Tm": 0.01}, "lowest_empty_state_shares": {"O": 0.39, "Si": 0.0, "Hf": 0.6, "Tm": 0.0}, "threshold_shift_V": 0.162, "largest_force_left_eV_per_angstrom": 0.087, "dopants": {"Tm": {"effective_coordination_number": 5.1, "oxygen_bond_angstrom": 2.178, "share_of_its_oxygens_on_Si": 0.56, "share_of_its_oxygens_on_Hf": 0.72}}, "Si_O_Si_bridges": 41, "oxygens_on_one_Si": 14, "O_O_bonds": 0}, "structure_from_the_learned_potentials": {"cell_angstrom": [10.5, 10.5, 28.0], "elements": "O O O O O O O O Si O Si O O O Si O Si O O Si O Si O O Si Si Si O O O Si O O O Si O Si O O O Si O O O O O O O O Si Si Si Si O Si O O O O Si O O Si O Si O Si O O O Si Si Hf O O Hf Hf O O O O Hf O O O O O Hf O Hf O O O O Hf O O Hf O Hf O Hf O O O O O O Hf O O O O Hf Hf Hf O Hf O O Hf O O O Hf O Hf O O O Hf Hf O O Hf O Hf O O O Hf O Hf O O Tm O O Tm Tm O Tm O O", "tags": "0010101011011011001010000001111001010101011010001010001011110011101010112121222212122121111211212112121222112222121121221121221221221121111212111111111111", "positions_angstrom": [[5.346, 7.885, 5.717], [6.791, 5.822, 6.118], [8.157, 10.287, 10.539], [0.037, 2.566, 6.933], [8.375, 7.932, 11.639], [3.437, 4.273, 8.352], [8.065, 4.262, 12.938], [1.665, 0.792, 5.965], [3.422, 7.95, 11.474], [6.868, 2.042, 10.19], [1.586, 2.216, 6.727], [7.437, 5.097, 10.31], [1.941, 8.638, 11.499], [2.336, 8.826, 7.463], [8.092, 1.11, 9.62], [1.6, 3.172, 10.085], [7.77, 0.373, 6.566], [4.191, 5.452, 6.093], [0.26, 4.379, 15.07], [1.474, 7.513, 7.94], [5.296, 1.318, 12.226], [8.383, 5.905, 6.387], [7.542, 0.557, 8.161], [5.347, 9.317, 7.913], [9.937, 8.491, 6.177], [5.214, 8.133, 9.028], [2.143, 9.734, 6.102], [10.415, 2.767, 12.032], [6.302, 6.025, 12.726], [3.96, 8.287, 10.0], [0.323, 9.893, 14.403], [5.153, 6.782, 8.113], [8.458, 3.424, 8.252], [4.279, 8.026, 12.812], [2.932, 2.97, 9.167], [5.652, 3.823, 11.664], [5.375, 6.476, 6.516], [6.594, 9.656, 12.547], [8.534, 5.994, 8.012], [2.798, 6.393, 11.482], [9.028, 3.075, 6.754], [7.689, 1.436, 13.571], [9.895, 4.474, 9.949], [8.937, 9.77, 6.266], [0.095, 6.803, 12.019], [9.098, 7.178, 5.64], [3.725, 9.862, 5.661], [1.899, 6.135, 7.16], [9.585, 1.791, 9.768], [8.52, 4.809, 9.122], [7.338, 9.076, 11.209], [2.922, 4.879, 6.921], [5.168, 9.394, 6.285], [10.449, 7.977, 7.631], [6.347, 0.621, 13.314], [0.84, 8.941, 5.398], [6.441, 8.323, 10.068], [0.055, 0.986, 14.761], [10.092, 9.258, 13.119], [0.001, 3.019, 10.466], [6.382, 10.398, 5.852], [2.355, 1.893, 8.113], [1.342, 7.14, 11.091], [4.181, 2.382, 10.023], [1.449, 5.528, 15.11], [8.192, 1.866, 6.058], [5.486, 2.349, 10.995], [2.261, 3.598, 6.129], [1.299, 7.083, 9.487], [8.988, 4.465, 5.902], [9.497, 7.78, 12.784], [6.951, 4.784, 11.845], [3.93, 2.404, 22.177], [1.502, 0.708, 18.961], [2.642, 4.157, 22.547], [0.27, 7.807, 16.894], [1.265, 4.156, 21.077], [0.143, 9.406, 20.78], [7.923, 5.899, 20.586], [7.917, 9.401, 20.586], [9.482, 2.511, 16.756], [3.927, 9.404, 22.178], [8.892, 7.101, 14.087], [5.396, 5.905, 20.779], [5.081, 7.654, 22.598], [6.793, 4.119, 18.8], [2.669, 9.404, 20.594], [8.127, 2.407, 18.377], [4.134, 9.578, 16.73], [5.493, 0.684, 17.085], [6.731, 0.749, 18.903], [7.887, 7.653, 22.538], [0.997, 7.076, 15.159], [4.711, 7.341, 15.214], [1.264, 7.657, 21.079], [9.24, 0.495, 18.262], [2.636, 0.654, 22.549], [2.792, 6.001, 18.5], [1.4, 7.516, 18.754], [3.933, 5.904, 22.175], [9.198, 7.942, 18.207], [6.516, 4.156, 21.072], [9.991, 9.375, 15.788], [10.328, 7.657, 22.602], [5.083, 4.155, 22.6], [2.639, 7.657, 22.55], [5.451, 0.353, 14.699], [9.337, 4.088, 18.737], [9.176, 9.404, 22.17], [2.673, 5.908, 20.594], [0.145, 2.407, 20.781], [5.392, 9.407, 20.782], [1.525, 2.311, 16.956], [9.178, 2.406, 22.17], [2.9, 9.477, 18.46], [0.208, 0.734, 16.89], [5.079, 0.656, 22.602], [4.483, 6.028, 13.796], [7.886, 0.657, 22.535], [10.326, 0.655, 22.599], [8.289, 5.932, 18.43], [1.95, 5.357, 16.717], [7.889, 4.158, 22.548], [6.822, 7.582, 18.966], [6.509, 0.656, 21.07], [7.919, 2.413, 20.587], [7.932, 9.433, 18.515], [0.148, 5.907, 20.786], [10.33, 4.154, 22.601], [3.915, 7.743, 18.645], [1.262, 0.656, 21.077], [9.177, 5.903, 22.173], [2.694, 5.272, 14.137], [4.088, 0.63, 18.662], [6.512, 7.656, 21.069], [4.536, 5.487, 17.725], [2.806, 2.25, 18.497], [1.912, 9.714, 14.391], [5.556, 4.725, 14.974], [2.671, 2.402, 20.595], [5.697, 4.105, 16.918], [5.393, 2.407, 20.781], [0.263, 4.037, 17.221], [7.139, 5.842, 16.756], [1.441, 9.526, 17.139], [9.434, 2.601, 13.768], [6.696, 9.479, 16.986], [9.882, 5.896, 17.126], [7.617, 5.625, 14.544], [5.468, 7.592, 17.224], [6.832, 2.323, 16.8], [3.905, 9.315, 14.589], [1.743, 4.128, 18.92], [4.319, 2.632, 17.178]]}, "structure_after_r2SCAN": {"cell_angstrom": [10.5, 10.5, 28.0], "elements": "O O O O O O O O Si O Si O O O Si O Si O O Si O Si O O Si Si Si O O O Si O O O Si O Si O O O Si O O O O O O O O Si Si Si Si O Si O O O O Si O O Si O Si O Si O O O Si Si Hf O O Hf Hf O O O O Hf O O O O O Hf O Hf O O O O Hf O O Hf O Hf O Hf O O O O O O Hf O O O O Hf Hf Hf O Hf O O Hf O O O Hf O Hf O O O Hf Hf O O Hf O Hf O O O Hf O Hf O O Tm O O Tm Tm O Tm O O", "tags": "0010101011011011001010000001111001010101011010001010001011110011101010112121222212122121111211212112121222112222121121221121221221221121111212111111111111", "positions_angstrom": [[5.346, 7.885, 5.717], [6.791, 5.822, 6.118], [8.113, 10.303, 10.545], [0.037, 2.566, 6.933], [8.369, 7.882, 11.515], [3.437, 4.273, 8.352], [8.015, 4.287, 12.847], [1.665, 0.792, 5.965], [3.372, 7.959, 11.336], [6.88, 2.08, 10.163], [1.586, 2.216, 6.727], [7.372, 5.076, 10.234], [1.874, 8.579, 11.415], [2.336, 8.826, 7.463], [8.091, 1.119, 9.609], [1.594, 3.199, 10.065], [7.77, 0.373, 6.566], [4.191, 5.452, 6.093], [0.176, 4.324, 14.818], [1.474, 7.513, 7.94], [5.308, 1.242, 12.135], [8.383, 5.905, 6.387], [7.542, 0.557, 8.161], [5.347, 9.317, 7.913], [9.937, 8.491, 6.177], [5.214, 8.133, 9.028], [2.143, 9.734, 6.102], [10.424, 2.772, 12.003], [6.249, 6.056, 12.551], [3.864, 8.286, 9.86], [0.315, 9.891, 14.152], [5.153, 6.782, 8.113], [8.458, 3.424, 8.252], [4.303, 8.057, 12.604], [2.932, 2.97, 9.167], [5.593, 3.797, 11.639], [5.375, 6.476, 6.516], [6.644, 9.608, 12.589], [8.534, 5.994, 8.012], [2.81, 6.368, 11.439], [9.028, 3.075, 6.754], [7.659, 1.452, 13.522], [9.876, 4.483, 9.97], [8.937, 9.77, 6.266], [0.072, 6.712, 11.988], [9.098, 7.178, 5.64], [3.725, 9.862, 5.661], [1.899, 6.135, 7.16], [9.586, 1.785, 9.756], [8.52, 4.809, 9.122], [7.331, 9.066, 11.201], [2.922, 4.879, 6.921], [5.168, 9.394, 6.285], [10.449, 7.977, 7.631], [6.355, 0.606, 13.252], [0.84, 8.941, 5.398], [6.364, 8.335, 10.12], [0.067, 0.964, 14.536], [10.083, 9.251, 12.877], [0.001, 3.019, 10.442], [6.382, 10.398, 5.852], [2.355, 1.893, 8.113], [1.311, 7.059, 11.055], [4.171, 2.346, 10.0], [1.379, 5.454, 14.834], [8.192, 1.866, 6.058], [5.48, 2.324, 10.948], [2.261, 3.598, 6.129], [1.261, 6.998, 9.46], [8.988, 4.465, 5.902], [9.484, 7.758, 12.666], [6.894, 4.767, 11.752], [3.842, 2.332, 21.879], [1.403, 0.648, 18.656], [2.553, 4.085, 22.249], [0.179, 7.731, 16.578], [1.176, 4.084, 20.779], [0.054, 9.334, 20.483], [7.834, 5.827, 20.289], [7.829, 9.329, 20.288], [9.392, 2.466, 16.457], [3.839, 9.332, 21.88], [8.848, 7.188, 14.008], [5.307, 5.833, 20.481], [4.993, 7.582, 22.3], [6.698, 4.057, 18.514], [2.58, 9.332, 20.297], [8.036, 2.353, 18.085], [4.076, 9.471, 16.499], [5.418, 0.625, 16.825], [6.646, 0.678, 18.618], [7.798, 7.581, 22.241], [0.953, 7.009, 14.852], [4.582, 7.251, 14.963], [1.176, 7.585, 20.781], [9.143, 0.447, 17.982], [2.548, 0.582, 22.251], [2.695, 5.933, 18.222], [1.291, 7.438, 18.456], [3.844, 5.832, 21.877], [9.115, 7.878, 17.899], [6.428, 4.084, 20.774], [9.948, 9.348, 15.514], [10.239, 7.585, 22.304], [4.995, 4.083, 22.302], [2.55, 7.585, 22.252], [5.401, 0.375, 14.602], [9.247, 4.033, 18.467], [9.087, 9.332, 21.872], [2.584, 5.836, 20.296], [0.057, 2.334, 20.483], [5.303, 9.334, 20.484], [1.434, 2.267, 16.681], [9.089, 2.333, 21.873], [2.82, 9.4, 18.176], [0.151, 0.663, 16.656], [4.99, 0.583, 22.304], [4.373, 5.966, 13.515], [7.797, 0.585, 22.237], [10.237, 0.583, 22.301], [8.188, 5.88, 18.149], [1.827, 5.317, 16.455], [7.8, 4.085, 22.25], [6.745, 7.521, 18.686], [6.42, 0.584, 20.772], [7.831, 2.341, 20.289], [7.861, 9.369, 18.216], [0.06, 5.835, 20.488], [10.242, 4.082, 22.303], [3.814, 7.659, 18.396], [1.174, 0.584, 20.779], [9.089, 5.831, 21.875], [2.631, 5.13, 13.907], [3.983, 0.57, 18.385], [6.423, 7.584, 20.771], [4.424, 5.393, 17.464], [2.719, 2.195, 18.196], [1.894, 9.682, 14.15], [5.453, 4.679, 14.708], [2.582, 2.33, 20.297], [5.584, 4.036, 16.619], [5.304, 2.334, 20.484], [0.166, 3.988, 16.964], [6.988, 5.816, 16.521], [1.362, 9.441, 16.867], [9.408, 2.643, 13.729], [6.624, 9.398, 16.703], [9.727, 5.823, 16.794], [7.516, 5.72, 14.374], [5.365, 7.52, 16.96], [6.743, 2.274, 16.532], [3.882, 9.283, 14.361], [1.638, 4.062, 18.639], [4.227, 2.56, 16.892]]}, "notes_on_the_results": {"known_limit": "Where our DFT code holds a lanthanide's 4f shell in the core, it uses pslibrary's PAW files with an added f projector. That projector was set by agreement with VASP, so a repeat in VASP isn't wholly independent. "}, "run_times": ["melt and quench of 2 cells with the learned potential PET-MAD, 64 runs (154 atoms): 1,906 to 5,126 s each on 4 vCPUs (AMD EPYC, Intel Xeon).", "r²SCAN relaxation in our DFT code, 128 runs (154 atoms): 114 to 823 s each on 16 vCPUs (AMD EPYC, Intel Xeon).", "HSE06 single point in our DFT code, 4 runs (154 atoms): 477 to 564 s each on 16 vCPUs (AMD EPYC)."]}